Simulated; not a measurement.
{"formula": "PHF2", "space_group": "P2_12_12_1", "property": "refractive index and optical absorption", "method": {"name": "r²SCAN+rVV10 by independent particles, moved to HSE06's gap, without excitons, local fields, phonons or spin–orbit coupling", "program": "dft", "known_error": "In our tests on three crystals of molecules or rare-gas atoms the refractive index was 6 to 9% too high, partly because their relaxed cells are denser than the measured ones."}, "notes": ["Local fields, which are strong in a molecule or a molecular ion, would lower the index most along its bonds, and can halve the birefringence.", "The onsets rest on HSE06's gap, which is too narrow in such crystals, and leave out excitons, which lower a real edge and so take back much of that error, or reverse it. In our two tests, that gap lay 0.3 and 0.4 eV above the measured edge of absorption.", "Coordinates of k are in the reciprocal axes of the conventional cell.", "The remaining notes are on the crystal's structure and ground state.", "In a crystal of molecules, the gap in r²SCAN+rVV10 was typically 35 to 45% narrower than by G₀W₀ in our tests."], "structure": {"cell": {"a": 4.283, "b": 6.121, "c": 7.535}, "sites": [["P", "4a", 0.2134, 0.1007, 0.0725], ["H", "4a", 0.0052, 0.9485, -0.0053], ["F", "4a", 0.0438, 0.0767, 0.6484], ["F", "4a", 0.0328, 0.1343, 0.256]], "relaxed_in": "r²SCAN+rVV10", "starting_structure": "a calculated one from the Materials Project"}, "values": {"refractive_index_at_long_wavelengths": 1.71, "electronic_permittivity": 2.91, "refractive_index_at_589_nm": 1.75, "refractive_index_at_589_nm_by_polarisation": {"along a": 1.94, "along b": 1.68, "along c": 1.63}, "birefringence_at_long_wavelengths": 0.248, "birefringence_at_589_nm": 0.31, "abbe_number": 21, "onset_of_direct_absorption_at_1_per_μm_eV": 4.34, "onset_above_band_gap_eV": 0.03, "onset_of_direct_absorption_at_10_per_μm_eV": 4.35, "direct_absorption_at_589_nm_per_μm": 0, "efficiency_of_an_ideal_solar_cell_0.5_μm_thick_by_direct_absorption_percent": 0.0}, "ground_state": {"method": "r²SCAN+rVV10", "program": "dft", "energy_above_hull_meV_per_atom": 186, "magnetic_order": "none"}, "notes_on_the_results": {"notes": ["Every transition is moved up by 0.93 eV, which makes the least direct gap 4.34 eV, as in HSE06. The band gap in HSE06 is 4.31 eV, and without phonons nothing is absorbed between the two.", "The transition across r²SCAN+rVV10's least direct gap, at a point near k = (0, 0.35, 0), is allowed: its Kane energy 2|p|²/m is 3.44 eV, as a mean over polarisations (10 along a, 0.00 along b and 0.08 along c).", "Some polarisation reaches 1 per μm at 4.34 eV, and at 4.88 eV all of them do, a spread of 0.54 eV. By axis, it is first reached at 4.34 eV along a, 4.73 eV along b and 4.88 eV along c.", "Up to 11 eV, the mean ε₂, smoothed by 0.1 eV, has peaks of 2.8 at 4.5 eV, 2.8 at 7.1 eV, 2.0 at 8.1 eV and 2.3 at 10.7 eV."]}, "run_times": {"this_property": ["HSE06 single point with band energies (16 atoms, 45 k-points, bands at 6 k-points): 20 s on 16 vCPUs (Intel Xeon).", "r²SCAN+rVV10 single point with independent-particle optics (16 atoms, 90 k-points, 45-point k-mesh for the optics, 85 bands, k·p interpolation between the k-points): 34 s on 4 vCPUs (Intel Xeon).", "r²SCAN+rVV10 single point with independent-particle optics (16 atoms, 90 k-points, 1 k-point for the optics, 25 empty bands): 23 s on 4 vCPUs (Intel Xeon).", "Together these used 9.1 vCPU-minutes."]}}